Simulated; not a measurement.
{"formula": "Ca5Si2Sb", "space_group": "I4/mcm", "property": "relaxed structure and formation energy", "method": {"name": "r²SCAN", "program": "dft", "known_error": "On alloys and other crystals with few anions or none in our tests, it missed measured formation enthalpies by 0.05 eV per atom and volumes by 1.5% on average. Its competing phases and elements may have used any of our builds. Put on one zero, their energies agreed within 0.13 meV per atom in nine of ten, but about one magnetic run in fifty ended in another state."}, "notes": ["A learned potential took the relaxation's first steps, and DFT finished it. No distortion of lower symmetry was looked for, except any that an order of spins or orbitals brings, so the crystal may be unstable against one.", "The values with spin–orbit coupling rest on a further run, with no atom moved and the spins started along c. All the others leave it out.", "A label such as Ca1 counts that element's sites, in the structure's order.", "The formation energy is relative to fcc Ca, diamond Si and rhombohedral Sb.", "Our list of phases has no other structure of this formula, so none was compared.", "Its gap is called direct or indirect in the zone of the magnetic cell, which is twice as large as the crystal's primitive cell and folds its bands.", "r²SCAN can choose the wrong magnetic order, or give one to a crystal that really has none."], "caution": "Some of these results are doubtful; see the notes after them.", "values": {"formation_energy_eV_per_atom": -0.808, "energy_above_hull_meV_per_atom": 0, "cohesive_energy_eV_per_atom": 3.6, "band_gap_eV": 0.23, "gap_is_direct": false, "least_direct_gap_eV": 0.34, "density_g_per_cm3": 2.82, "volume_Å3_per_atom": 27.83, "magnetic_order": "antiferromagnetic", "kind_of_order_is_decided_in_this_method": true, "net_moment_μB_per_formula_unit": 0.0, "formation_energy_with_spin_orbit_eV_per_atom": -0.808, "band_gap_with_spin_orbit_eV": 0.23, "dimensions_of_bonding": 3, "is_polar": false, "nearest_neighbours_Å": {"Si–Si": 2.51, "Ca–Si": 3.05, "Ca–Sb": 3.31}, "neighbours": {"Ca1": "4 Si at 3.13 Å, 8 Ca at 3.54 Å and 2 Sb at 3.69 Å", "Ca2": "3 Si (2 at 3.05 and 1 at 3.14 Å), 2 Sb at 3.31 Å and 4 Ca (2 at 3.54, 1 at 3.70 and 1 at 3.75 Å)", "Si": "1 Si at 2.51 Å and 8 Ca (4 at 3.05, 2 at 3.13 and 2 at 3.14 Å)", "Sb": "10 Ca (8 at 3.31 and 2 at 3.69 Å)"}, "lowest_mixture_of_other_formulas": [{"formula": "Ca5Si3", "space_group": "I4/mcm", "share_of_atoms": 0.667, "formation_energy_eV_per_atom": -0.564, "structure_is_from": "the Materials Project"}, {"formula": "Ca5Sb3", "space_group": "Pnma", "share_of_atoms": 0.333, "formation_energy_eV_per_atom": -1.194, "structure_is_from": "the Materials Project"}], "energy_above_that_mixture_meV_per_atom": -34}, "structure": {"cell": {"a": 7.772, "c": 14.745}, "sites": [["Ca", "4c", 0, 0, 0], ["Ca", "16l", 0.1706, 0.6706, 0.1395], ["Si", "8h", 0.3859, 0.8859, 0], ["Sb", "4a", 0, 0, 0.25]], "relaxed_in": "r²SCAN", "before_relaxation": {"source": "a calculated one from the Alexandria database", "space_group": "I4/mcm", "cell": {"a": 7.78, "c": 14.798}, "sites": [["Ca", "4c", 0, 0, 0], ["Ca", "16l", 0.1715, 0.6715, 0.1391], ["Si", "8h", 0.3857, 0.8857, 0], ["Sb", "4a", 0, 0, 0.25]]}}, "notes_on_the_results": {"notes": ["The hull is built from a list of measured and predicted phases of these elements, in the same method. Most of those were relaxed by a learned potential and then loosely by DFT, which in a few left the potential's cell as it was. Unlike the crystal, the competing phases and elements weren't searched for opposed orders of spins that no one atom holds, which could lower some of them.", "The relaxed crystal is itself among the listed phases, one from Alexandria.", "Each spin is spread over several atoms or lies between them. The spin density's absolute value adds up to 0.86 μB per formula unit, and the moments within atomic spheres, without their signs, to 0.19. The state that counts as parallel spins has a net moment of 0.96 μB per formula unit.", "Spin–orbit coupling changes the gap by at most a third, and on average narrows the direct gaps by under a third of the least one, so the bands are taken not to be inverted by it. Its band edges weren't searched for again with spin–orbit coupling, so its gap with that may be too wide."]}, "run_times": {"relaxation_and_ground_state": ["The learned potential PET-MAD, first guess at the structure, which DFT may not use (16 atoms): 17 s on 4 vCPUs (AMD EPYC).", "r²SCAN single point, 7 runs (16 atoms): from 6 s (75 k-points, light settings) to 41 s (75 k-points, spin-polarised, light settings) on 4 vCPUs (AMD EPYC), summing to 2.5 min.", "r²SCAN single point, 4 runs (16 atoms, spin-polarised): from 10 s (75 k-points, light settings) to 19 s (200 k-points) on 16 vCPUs (AMD EPYC), summing to 60 s.", "r²SCAN relaxation, 2 runs (16 atoms, 5×5×5 k-mesh): 11 s (5 steps) and 15 s (spin-polarised, 4 steps) on 16 vCPUs (AMD EPYC).", "r²SCAN single point, 15 runs (spin-polarised): from 18 s (16 atoms, 32 k-points, light settings) to 3.5 min (32 atoms, 32 k-points, light settings) on 4 vCPUs (Intel Xeon), summing to 15 min.", "r²SCAN single point, 3 runs (32 atoms, 128 k-points, spin-polarised): 86 s to 2.1 min each on 16 vCPUs (Intel Xeon), summing to 5.6 min.", "r²SCAN single point with band energies, 4 runs (32 atoms, spin-polarised): from 32 s (25 k-points, bands at 12 k-points) to 4.3 min (128 k-points, bands at 49 k-points) on 16 vCPUs (Intel Xeon), summing to 10 min.", "r²SCAN+SOC single point with band energies (32 atoms, 25 k-points, bands at 12 k-points): 31 min on 16 vCPUs (Intel Xeon).", "Together these used 14 vCPU-hours."]}}